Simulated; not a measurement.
{"formula": "CsAgZrS3", "space_group": "P2_1/m", "property": "orbital make-up of the electronic states", "method": {"name": "r²SCAN+rVV10, with Löwdin's projections of the states", "program": "our DFT code", "known_error": "In our tests on 61 crystals, our DFT code and VASP agreed within 0.05 eV on a centre and 1 point on a share nine times in ten, but another choice of orbitals often changes a share by 10 to 60% of itself, and typically moves a centre by 0.1 eV, or by 0.3 for an early metal's d and 0.7 for a metal's p."}, "notes": ["Our DFT code projects the states on free atoms' orbitals, made orthogonal by Löwdin's method, and our own script averages over energy, so counts and shares are approximate.", "A shell's centre is the mean energy of the middle 80% of its filled states, over all its element's atoms, and its marks are the means around their 10% and 90% points. Its count includes its share of the bonds, so a formally empty shell has one too.", "Energies are from the valence-band top, and states are counted down to −12 eV, or −17 for Cs 5p, Zr 4d and S 3p. A shell may have gaps between its marks, so its centre is a mean and needn't be a level. Weight in a distant band can pull a mark far out, and the centre too.", "The shares of the highest filled and the lowest empty state are means over any states that are degenerate with them. Those within 0.3 eV can differ, since a flatter band nearby can outweigh that state.", "The rest of the states lies in shells that aren't named, such as most elements' outer s, or in no orbital, as between the atoms. Most metals' empty p shells aren't projected on, so their neighbours' counts and shares take in part of that weight.", "The empty d shell of Cs isn't projected on, so the other atoms' shares take in part of that weight.", "These states are calculated without spin–orbit coupling, which would split Cs 5p.", "The remaining notes are on the crystal's structure and ground state.", "r²SCAN+rVV10 puts Cu's and Ag's filled d levels too high, so such a compound's gap is typically 0.6 to 1.1 eV too narrow, and can close."], "values": {"filled_shells": {"Cs 5p": {"electrons_per_atom": 6.0, "centre_eV": -8.39, "lower_mark_eV": -8.9, "upper_mark_eV": -7.9}, "Ag 4d": {"electrons_per_atom": 9.7, "centre_eV": -4.05, "lower_mark_eV": -5.1, "upper_mark_eV": -1.8}, "Zr 4d": {"electrons_per_atom": 2.6, "centre_eV": null, "lower_mark_eV": null, "upper_mark_eV": -1.6}, "S 3p": {"electrons_per_atom": 4.8, "centre_eV": -2.64, "lower_mark_eV": -4.6, "upper_mark_eV": -0.9}}, "shares_within_0.3_eV_of_the_valence_band_top_percent": {"S 3p": 70, "Ag 4d": 20, "Zr 4d": 8, "the rest": 2}, "shares_within_0.3_eV_of_the_conduction_band_bottom_percent": {"Zr 4d": 74, "S 3p": 13, "Ag 4d": 1, "the rest": 12}, "shares_of_the_highest_filled_state_percent": {"S 3p": 73, "Ag 4d": 18, "Zr 4d": 7, "the rest": 1}, "shares_of_the_lowest_empty_state_percent": {"Zr 4d": 74, "S 3p": 10, "the rest": 15}}, "structure": {"cell": {"a": 8.736, "b": 3.873, "c": 9.875, "beta": 112.92}, "sites": [["Cs", "2e", 0.2464, 0.25, 0.2728], ["Ag", "2e", 0.0703, 0.25, 0.6083], ["Zr", "2e", 0.6859, 0.25, 0.1526], ["S", "2e", 0.1284, 0.25, 0.876], ["S", "2e", 0.5244, 0.25, 0.8671], ["S", "2e", 0.7503, 0.25, 0.4246]], "relaxed_in": "r²SCAN+rVV10", "starting_structure": "a calculated one from the Alexandria database"}, "ground_state": {"method": "r²SCAN+rVV10", "program": "our DFT code", "energy_above_hull_meV_per_atom": 0, "magnetic_order": "none"}, "notes_on_the_results": {"notes": ["Part of Zr 4d lies far down, among the s bands, which pull its lower mark down to −10.1 eV, and can pull its centre too, which comes out at −3.63 eV, so neither is given as a value.", "The highest energy at which Cs 5p holds most of the states is −7.83 eV, and the next band begins 2.40 eV above that."]}, "run_times": {"this_property": ["Our DFT code, r²SCAN+rVV10 single point with density of states (12 atoms, 63 k-points, 588-point k-mesh for the density of states): 39 s on 16 vCPUs (Intel Xeon)."]}}